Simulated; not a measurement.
{"step": "Rh(CH2CHCH2)(CO)2* + H* → Rh(CO)2* + CH3CHCH2*", "covered_by": "H*, 12 in the cell, or 11.2 a nm²", "face": "Rh(211)", "about": "Part of a network of reactions for the thermal atomic layer deposition of Rh on itself. The slab was cut from the crystal at rev-vdW-DF2's lattice (a = 3.811 Å), and is 8.4 Å thick, with its lowest 50% of atoms held. It has (111) terraces three atoms wide, between (100) steps. In rev-vdW-DF2's tests of this slab with Cl, CO and an adatom, a finer k-mesh than the energies' moved an energy of adsorption by up to 0.02 eV (1.3%), a wider cell (where the site was the same) by 0.006 eV (0.4%), and more held layers by 0.03 eV (1.7%), where the percentages are of those energies' mean size. The clean slab has no moment in rev-vdW-DF2, but r²SCAN+rVV10 has a magnetic state that is 2 meV an atom lower, which isn't used.", "method": "Plane-wave PAW DFT in our DFT code. rev-vdW-DF2 made the structures and vibrations, from starts that learned potentials proposed, and r²SCAN+rVV10, optB88-vdW and RPBE are single points on those structures. optB88-vdW is close kin to rev-vdW-DF2, so their agreement shows little. RPBE has no dispersion, so it binds large fragments too weakly, to the slab and to each other. A star marks what is adsorbed. Energies are electronic, with no zero-point energy unless they say so. PET-MAD ran with D3 dispersion. The slab is Rh72, with its lowest 36 atoms held, in a cell of 1.07 nm² by 25 Å, with a dipole correction. Its k-mesh is 2×2 shifted for structures and 3×3 for energies, which are extrapolated from a Gaussian smearing of 0.2 eV. Each energy had a search for lower electronic states. rev-vdW-DF2's also tested for a magnet, and the other methods have spin only where it found one. In a bond or a structure the slab's atoms are marked (s) and the layer's (l), and z is from the slab's highest atom under the layer alone. Atoms count as bonded within 1.22 times the sum of their covalent radii plus 0.1 Å, and hollows of different stacking aren't told apart. Wavenumbers are with the slab held still, so by the reduced mass the stretch of a bond to one of its atoms is too low, by up to about half where that atom is much the lighter. The layer is held still too, so the stretch of a heavy atom's bond to one of its light atoms can be several times too low. The layer's copies are spectators, and whatever the equation names is added to them. Every structure has that same count, which stay whole on the slab but are arranged anew, and its energy is taken against the layer alone, as its own search arranged it, which needn't be the lowest way. What is added can squeeze the spectators into the rest of a small cell, which can cost more than on a wide face at this coverage. Only a metal atom that is added, bare or in a complex, may bond to spectators, and not if one of its ligands is their like. Any other bond to one counts as another species, and so as another step. Whether such a layer would form, or last at a process's temperature, isn't tested here. Each reactant and product is at its lowest found, in a cell of its own with the whole layer. But Rh(CH2CHCH2)(CO)2* was sought by landing the free molecule, so a lower form may lie behind a barrier. A path may pass through such a form, and the values still count from the given one.", "the_layer_alone_in_rev-vdW-DF2": {"copies_by_their_bonds": {"H to 2 Rh": 7, "H to 3 Rh": 5}}, "search": "The learned potential PET-MAD began 32 scans, tried tops in 128 further arrangements of the spectators, and refined the lowest. DFT tried 3 of its lowest paths, and a lower one may exist. Moves between sites, of the spectators too, are taken to be faster than the step.", "known_errors": ["Against 15 barriers of small molecules on Ru, Rh, Ir and NiAl, derived from measurements (three are those of functionals that match molecular beams, one of them RPBE), the mean absolute error was 0.41 eV (46% of the mean size) in rev-vdW-DF2, 0.50 (55%) in r²SCAN+rVV10, 0.35 (39%) in optB88-vdW and 0.16 (18%) in RPBE. On average rev-vdW-DF2 put the 7 from the gas 0.56 eV (77%) too low, the 5 splittings on the surface 0.29 eV (31%) too low and the 3 recombinations 0.28 eV (22%) too high. In rev-vdW-DF2, 29 differences between them of over 0.2 eV (0.87 on average) were 58% off, and 86% had the right sign. So rev-vdW-DF2 missed our pass mark (0.2 eV and 25%, with differences under 50% off and 85% right in sign). RPBE met it. Trends between faces are barely tested. No measured case had a halogen, a precursor or a large ligand, or was on Mo or a silicide.", "In all 26 whole reactions that were checked against tabulated enthalpies (of metal halides, carbonyls and RuO₄), all four methods put the way from the gaseous precursor to the film too far uphill, by a mean 1.6 to 1.9 eV a molecule (47% to 57% of the mean size). Their spread doesn't show this error, and how it's shared among the steps is unknown.", "That check is of clean faces. Among spectators only two values were checked, water's binding among O on Ru and CO's barrier to burning among O on Rh (with 0.44 of a layer, against the measured 0.5), and the mean absolute error was 0.18 eV (20% of the mean size) in rev-vdW-DF2, 0.33 (37%) in r²SCAN+rVV10, 0.18 (21%) in optB88-vdW and 0.27 (30%) in RPBE. These are too few for a pass.", "A lower arrangement may exist. A fragment that is no step's reactant has seldom had such a start.", "Of 161 random states and tops on covered faces, a search twice as long from another seed found one lower by over 0.1 eV for 29 (18%), by 1.12 eV at most, and only a higher one for 25. It found one for 1 of the 2 that had none.", "In 14 random cases with no spin in the narrower cells, VASP's r²SCAN+rVV10 gave the saddles' heights over their two ends within 0.008 eV of this program's on average (1.0% of their mean size), and 0.04 eV at worst."], "outcome": "The top is a saddle that was converged on DFT's forces, with a negative curvature along its mode. DFT relaxations from its two sides gave the structures before and after it. Those could stop at 0.05 eV/Å, so either may be a shelf and no true minimum. It's the highest point of a path of several stages, not all of which DFT followed.", "top_above_the_reactants_eV": {"covered": {"rev-vdW-DF2": 0.87, "r²SCAN+rVV10": 0.97, "optB88-vdW": 0.84, "RPBE": 0.78, "range": "0.19 eV, 22% of their mean size (0.13 eV without RPBE)"}, "clean": {"rev-vdW-DF2": 0.97, "r²SCAN+rVV10": 1.04, "optB88-vdW": 0.98, "RPBE": 0.9}}, "rates": {"about": "By transition-state theory, at kT/h over the highest in free energy of the top and the two sides, with no tunnelling, diffusion or count of equivalent paths. Where two fragments meet, a constant is per site, and is to be multiplied by both coverages. The adsorbate's atoms vibrate harmonically on a rigid slab, with imaginary modes and those under 50 cm⁻¹ raised to that, which understates the entropy of what is loosely bound. They leave out the layer's own vibrations and the entropy of its arrangements. The products apart have no energy here, so no rise to them is counted.", "°C": [200, 300, 400], "forward": {"rev-vdW-DF2_zero_point_change_to_the_top_eV": -0.02, "rev-vdW-DF2_prefactor_over_the_top_at_300_°C_per_s": "2.2e+13", "log10_rate_constant_per_s": {"rev-vdW-DF2": [4.2, 5.9, 7.0], "r²SCAN+rVV10": [3.1, 5.0, 6.3], "optB88-vdW": [4.5, 6.1, 7.2], "RPBE": [5.1, 6.6, 7.7], "range": [2.0, 1.6, 1.4], "range_without_RPBE": [1.4, 1.1, 0.9]}}}, "in_rev-vdW-DF2": {"apart": {"Rh(CH2CHCH2)(CO)2*": "Rh to 5 Rh; C to 2 Rh; H to 1 Rh; C to 1 Rh (×2)", "H*": "H to 2 Rh"}, "along_the_path": {"before": {"eV_against_the_top_on_the_structures_mesh": -0.54, "parting_Rh1–C7_Å": 2.2, "forming_C2–H14_Å": 2.75, "bonded": "Rh to 5 Rh; C to 1 Rh (×3); H to 3 Rh"}, "top": {"eV_against_the_top_on_the_structures_mesh": 0.0, "parting_Rh1–C7_Å": 2.14, "forming_C2–H14_Å": 1.5, "bonded": "Rh to 5 Rh; C to 1 Rh (×4); H to 1 Rh"}, "after": {"eV_against_the_top_on_the_structures_mesh": -0.43, "parting_Rh1–C7_Å": 2.2, "forming_C2–H14_Å": 1.11, "bonded": "Rh to 5 Rh; C to 1 Rh (×2)"}}, "at_the_top": {"bonds_to_the_slab_Å": {"Rh1–Rh(s)": [2.64, 2.65, 2.69, 2.71, 2.72], "C2–Rh(s)": [2.25], "C5–Rh(s)": [2.22], "C10–Rh(s)": [2.18], "C12–Rh(s)": [1.99], "H14–Rh(s)": [1.69]}, "own_bonds_Å": {"C2–C5": 1.44, "Rh1–C7": 2.14, "C5–C7": 1.45, "Rh1–C10": 1.94, "C10–O11": 1.17, "Rh1–C12": 1.99, "C12–O13": 1.18}, "bader_charge_e": -0.12, "bader_charges_e": {"Rh1": 0.33, "C2": -0.09, "C5": -0.07, "C7": -0.09, "C10": 0.86, "O11": -1.09, "C12": 0.83, "O13": -1.09}, "work_function_eV": {"the_layer_alone": 5.63, "with_it": 5.16}, "wavenumbers_cm-1": "842i 54 66 87 98 108 128 137 146 168 211 319 327 363 374 387 398 411 431 441 453 512 723 832 885 939 983 1020 1073 1170 1188 1355 1426 1429 1605 1797 1846 2946 2987 2998 3061 3084", "to_the_nearest_spectators_Å": ["H6–H(l) 2.29", "H14–H(l) 2.47", "C10–H(l) 2.49"], "structure_Å": "Rh1 0.00 0.00 0.85; C2 -0.68 -3.13 2.25; H3 -1.54 -2.64 2.72; H4 -0.59 -4.20 2.49; C5 0.55 -2.39 2.19; H6 1.48 -2.98 2.11; C7 0.70 -1.00 2.60; H8 1.74 -0.69 2.76; H9 0.03 -0.68 3.41; C10 0.66 1.71 1.48; O11 0.77 2.46 2.37; C12 -1.81 0.16 1.68; O13 -2.30 0.59 2.66; H14 -1.42 -3.42 0.98; Rh(s) -0.97 0.88 -1.54; Rh(s) 1.09 -0.83 -1.49; Rh(s) 1.40 1.74 -0.57; Rh(s) -2.40 -0.76 0.01; Rh(s) -0.23 -2.58 0.12; H(l) 2.80 -2.99 0.24; H(l) -3.51 -2.22 0.45; H(l) 2.89 1.20 0.48"}}, "notes": ["Rh(CH2CHCH2)(CO)2* is bound differently on the clean face (Rh to 5 Rh; C to 2 Rh; H to 1 Rh; C to 1 Rh (×3)), so the two faces' values are of unlike states."], "doubts": ["Some of these results are doubtful; see the notes after them."], "notes_on_the_results": {"doubts": ["Past the top the new bond has formed, but the products are still joined. DFT didn't follow the rest of the way, so the barrier may be too low.", "On the clean face, past the top the new bond has formed, but the products are still joined. DFT didn't follow the rest of the way, so the barrier may be too low."]}, "run_times": ["a search for a fragment's layers with the learned potential PET-MAD (97 atoms): 1,829 s on 16 vCPUs (AMD EPYC).", "anneals by molecular dynamics, and relaxations with a learned potential, and not DFT (84 atoms): 124 s on one shared H100.", "relaxations with a learned potential, and not DFT (84 atoms): 1 s on one shared H100.", "rev-vdW-DF2 relaxation of a slab in our DFT code, 5 runs (84 atoms): 59 to 122 s each on 16 vCPUs (AMD EPYC, Intel Xeon).", "rev-vdW-DF2 single point on a slab in our DFT code, with a search for lower electronic states, 4 runs (84 to 98 atoms): 47 to 952 s each on 16 vCPUs (AMD EPYC, Intel Xeon).", "a search for a fragment's poses with the learned potential PET-MAD (85 atoms): 1,250 s on 16 vCPUs (AMD EPYC).", "a search for a step's saddles with the learned potential PET-MAD, 2 runs (86 to 98 atoms): 2,162 to 2,247 s each on 16 vCPUs (AMD EPYC).", "a search for a fragment's poses among spectators with the learned potential PET-MAD (97 atoms): 1,970 s on 16 vCPUs (Intel Xeon).", "rev-vdW-DF2 search for a saddle and its ends in our DFT code, with the learned potential PET-MAD choosing the steps (98 atoms): 2,039 s on 16 vCPUs (Intel Xeon).", "r²SCAN+rVV10 single point on a slab in our DFT code, with a search for lower electronic states, 2 runs (84 to 98 atoms): 159 to 239 s each on 16 vCPUs (AMD EPYC).", "optB88-vdW single point on a slab in our DFT code, with a search for lower electronic states, 2 runs (84 to 98 atoms): 56 to 101 s each on 16 vCPUs (AMD EPYC, Intel Xeon).", "RPBE single point on a slab in our DFT code, with a search for lower electronic states, 2 runs (84 to 98 atoms): 78 to 79 s each on 16 vCPUs (Intel Xeon).", "rev-vdW-DF2 force constants of an adsorbate by finite differences in our DFT code, 3 runs (98 atoms): 634 to 1,507 s each on 16 vCPUs (AMD EPYC, Intel Xeon)."]}